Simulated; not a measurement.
{"formula": "Cu4Sn7S16", "space_group": "R3m", "property": "elastic stiffness", "method": {"name": "r²SCAN, from the stresses under small strains with the atoms relaxed, at 0 K", "program": "dft", "known_error": "In our tests of r²SCAN on semiconductors and insulators without moments, the bulk modulus was typically 6% from the measured one (167 crystals), and the shear modulus 4%, mostly too high (57). The strained cells have tetrahedra with Blöchl's correction."}, "notes": ["The values leave out spin–orbit coupling.", "The remaining notes are on the crystal's structure and ground state.", "r²SCAN puts Cu's and Ag's filled d levels too high, so such a compound's gap is typically 0.6 to 1.1 eV too narrow, and can close."], "caution": "Some of these results are doubtful; see the notes after them.", "values": {"bulk_modulus_GPa": null, "shear_modulus_GPa": null, "young_modulus_GPa": null, "poisson_ratio": null, "elastically_stable": null, "elastic_constants_GPa": null, "density_g_per_cm3": 4.64}, "measured": ["Measured on Cu4Sn7S16 (trigonal, R-3m): density 4.697 g/cm³ (single crystal, calculated from X-ray cell)."], "structure": {"cell": {"a": 7.382, "c": 36.37}, "sites": [["Cu", "3a", 0, 0, 0], ["Cu", "3a", 0, 0, 0.1076], ["Cu", "3a", 0, 0, 0.295], ["Cu", "3a", 0, 0, 0.5875], ["Sn", "3a", 0, 0, 0.7981], ["Sn", "9b", 0.1634, 0.8366, 0.3776], ["Sn", "9b", 0.1659, 0.8341, 0.8799], ["S", "3a", 0, 0, 0.1713], ["S", "3a", 0, 0, 0.4191], ["S", "3a", 0, 0, 0.6725], ["S", "3a", 0, 0, 0.9207], ["S", "9b", 0.159, 0.841, 0.2533], ["S", "9b", 0.1616, 0.8384, 0.7538], ["S", "9b", 0.171, 0.829, 0.5049], ["S", "9b", 0.1736, 0.8264, 0.0038]], "relaxed_in": "r²SCAN", "starting_structure": "a calculated one from the Materials Project"}, "ground_state": {"method": "r²SCAN", "program": "dft", "energy_above_hull_meV_per_atom": 13, "magnetic_order": "none"}, "notes_on_the_results": {"notes": ["A strain of about 2% moves atoms by up to 0.67 Å, too far for the stresses to be taken as linear in it, so there are no reliable elastic constants. The crystal is very soft along that motion, or unstable. Atoms of the site Cu3, counting that element's sites in the structure's order, move furthest, one of them roughly along [120], under the strain ε₁ = +2% (x along a and y in the plane of a and b).", "A linear fit to the stresses all the same gives, in GPa, C₁₁ = 116, C₁₂ = 32.6, C₁₃ = 15.3, C₃₃ = 60.1, C₄₄ = 15.1, C₁₄ = −10.5 (atoms relaxed under strains of about 2%, x along a and y in the plane of a and b). Hill's mean of those gives a bulk modulus of 43.6 GPa and a shear modulus of 24.7 GPa. These numbers may be far off, and don't count as results.", "The remaining notes are on the crystal's structure and ground state.", "The ground state's band edges weren't searched for again with spin–orbit coupling, so its gap with that may be too wide."]}, "run_times": {"this_property": ["r²SCAN relaxation in a fixed cell for the elastic constants, 4 runs (27 atoms, 9×9×9 k-mesh): from 3.8 min (7 steps) to 12 min (11 steps) on 16 vCPUs (Intel Xeon), summing to 28 min."]}}